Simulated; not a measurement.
{"material": "amorphous SiO₂/largely crystalline HfO₂ with an oxide layer of 75% Yb and 25% Mg", "family": "dipole layers between amorphous silica and largely crystalline hafnia", "design": {"dopant": "Mg", "codopant": "Yb", "share": 75}, "added_cations_1e14_per_cm2": {"Mg": 1.81, "Yb": 5.44}, "method": "Learned potentials made this structure. NEP89 quenched the two films, and PET-MAD relaxed them, and then, with every mass set to 25 u, melted the middle of the stack at 5000 K, held it at 3200 K for 4.5 ps, cooled it to 1400 K in 9 ps and then to 100 K, and relaxed it. r²SCAN in VASP at 420 eV (PAW, Γ point, dipole correction) then relaxed it for up to 12 steps, towards 0.12 eV/Å. Atoms tagged 0 stayed where the potentials put them, and those tagged 2 moved as one body. A threshold shift is the vacuum step of a blank, which is the same stack with a layer of HfO₂, less this stack's. The learned potential is poor for open 4f shells, so it melted Lu in place of Yb, and only the DFT relaxation tells the two apart. There Yb is trivalent, with its 4f electrons held in the core, so their levels are left out of the gap. Our DFT code has no PAW file of Eu, Gd or Yb with 4f in the core, so VASP calculated these cells. The undoped ones are our DFT code's.", "check_against_measurements": "This method missed its check: for six elements, differences between mean shifts were 0.32 V off, where 0.25 was allowed and predicting no change gives 0.44. That supports a large change's direction, and not its size. The other quantities are unchecked. No measured shift was compared for Yb.", "limits": "There is no silicon channel, gate metal or fixed charge, and the layer was put at the interface by hand. The potentials have no explicit long-range electrostatics. PET-MAD's energies favour large dipoles more than r²SCAN's do, so it probably exaggerates differences between layers. The slab's free faces can set its gap. The melt's height is fixed by an assumed volume for each oxide, which the added thickness mostly repeats.", "note": "This is one small glass. Its step scatters from glass to glass by 0.6 to 1.2 V, depending on the layer, so only the mean of many is a prediction. A state's shares are of its weight inside VASP's PAW spheres, and another division would give other shares.", "zero_of_the_shifts": "The blank only adds HfO₂ to HfO₂, which should shift nothing, yet its vacuum step lies 0.26 ± 0.05 V from that of the stack with no layer, for an unknown cause. So the zero of these shifts is unsure by about that much, and those from the blank were mostly more negative than the measured ones.", "threshold_shift_of_all_cells_V": {"mean": -0.277, "standard_error": 0.067, "cells": 126, "mean_from_the_stack_with_no_layer": -0.003}, "r2SCAN": {"vacuum_step_hafnia_less_silica_eV": -1.669, "slab_gap_eV": 3.802, "highest_filled_state_shares": {"Si": 0.01, "O": 0.97, "Hf": 0.0, "Yb": 0.02, "Mg": 0.0}, "lowest_empty_state_shares": {"Si": 0.0, "O": 0.15, "Hf": 0.85, "Yb": 0.0, "Mg": 0.0}, "threshold_shift_V": -0.733, "largest_force_left_eV_per_angstrom": 0.135, "dopants": {"Mg": {"effective_coordination_number": 4.41, "oxygen_bond_angstrom": 2.03, "share_of_its_oxygens_on_Si": 0.78, "share_of_its_oxygens_on_Hf": 0.33}, "Yb": {"effective_coordination_number": 4.41, "oxygen_bond_angstrom": 2.149, "share_of_its_oxygens_on_Si": 0.73, "share_of_its_oxygens_on_Hf": 0.38}}, "Si_O_Si_bridges": 37, "oxygens_on_one_Si": 22, "O_O_bonds": 0}, "structure_from_the_learned_potentials": {"cell_angstrom": [10.5, 10.5, 29.0], "elements": "Si O O O O O Si Si Si O O Si O O O O Si O Si O O Si Si O O O Si O O Si O O Si Si O Si O Si O O Si Si Si O O O O O Si O O O O O O O O O Si O O O Si O Si O Si O O O Si O Hf Hf Hf O O O O O O O O O O O O Hf Hf Hf O O Hf Hf Hf O Hf Hf O Hf Hf O O O O O Hf O O O Hf Hf O Hf O O O Hf O Hf O O O O O O O O Hf O O O O O O Hf Hf Hf O Hf O O O O O O Yb Yb O Yb O Mg O Yb O O Yb Mg O O O Yb O", "tags": "1110001011101001010110000001010001111000110010010101001010110110100101012222112221122111111211222121212111221111211122122111122222122121222111221111111111111111111", "positions_angstrom": [[0.115, 6.745, 12.751], [0.523, 7.649, 11.434], [4.796, 9.821, 10.132], [1.648, 9.165, 5.722], [3.771, 7.743, 5.344], [7.476, 1.032, 5.985], [0.806, 10.398, 14.747], [8.667, 5.42, 8.398], [2.438, 5.604, 14.604], [7.584, 5.793, 11.971], [6.468, 1.394, 10.349], [5.131, 8.196, 6.131], [9.318, 7.383, 13.473], [7.151, 5.95, 8.278], [3.136, 3.356, 7.288], [1.948, 4.151, 15.024], [9.757, 3.975, 6.376], [10.232, 5.271, 12.154], [4.71, 3.02, 7.26], [5.399, 3.762, 11.294], [1.772, 4.486, 9.338], [0.182, 9.459, 6.338], [2.316, 7.725, 6.04], [6.136, 0.165, 8.007], [9.752, 8.157, 6.001], [8.655, 4.036, 7.564], [6.038, 0.501, 6.448], [6.647, 1.712, 15.886], [9.465, 2.635, 5.571], [8.819, 4.85, 11.444], [4.958, 1.707, 6.322], [1.26, 6.576, 5.621], [10.224, 6.617, 6.186], [3.526, 0.044, 10.874], [2.304, 6.563, 16.036], [5.172, 2.501, 10.385], [5.676, 7.308, 13.136], [5.891, 5.716, 7.29], [1.317, 1.88, 8.589], [0.708, 3.971, 7.093], [6.24, 10.364, 9.658], [6.278, 1.811, 14.267], [0.189, 0.71, 8.748], [9.818, 6.382, 7.757], [3.494, 10.119, 12.464], [0.458, 9.828, 7.914], [9.933, 0.17, 5.622], [3.878, 1.644, 10.838], [9.016, 1.282, 6.339], [0.238, 10.362, 13.252], [6.062, 6.858, 6.115], [10.113, 0.46, 10.267], [9.345, 1.273, 7.959], [4.539, 5.926, 8.181], [3.2, 7.238, 9.933], [2.402, 7.455, 7.651], [2.145, 10.136, 10.253], [9.585, 5.311, 5.448], [3.809, 0.032, 13.99], [1.36, 6.499, 13.742], [4.741, 8.423, 7.702], [5.678, 7.217, 15.919], [0.991, 7.569, 16.3], [5.104, 2.772, 8.804], [5.717, 8.112, 14.589], [5.697, 9.625, 5.625], [1.774, 3.389, 8.158], [9.183, 5.411, 9.908], [5.662, 4.224, 6.69], [7.288, 1.099, 13.256], [3.788, 7.325, 8.458], [7.371, 9.546, 10.522], [4.455, 4.564, 23.216], [7.955, 9.816, 23.234], [6.205, 1.9, 22.119], [7.955, 0.784, 21.842], [2.636, 7.39, 20.006], [6.191, 7.495, 19.881], [6.207, 8.522, 23.603], [4.456, 3.311, 21.631], [7.959, 8.566, 21.649], [4.731, 1.366, 14.064], [8.511, 2.74, 17.657], [6.203, 5.711, 23.649], [6.202, 0.465, 23.655], [4.199, 2.292, 17.919], [7.514, 5.205, 18.804], [2.793, 6.217, 18.329], [4.489, 8.888, 19.533], [6.154, 6.536, 17.764], [6.162, 10.071, 19.669], [4.455, 0.784, 21.834], [9.405, 6.145, 18.364], [0.948, 3.68, 19.515], [4.455, 9.818, 23.231], [0.955, 0.785, 21.835], [0.955, 4.565, 23.221], [8.091, 3.46, 19.542], [4.457, 8.563, 21.648], [7.696, 3.644, 15.892], [7.954, 4.564, 23.22], [4.706, 5.064, 18.195], [2.705, 0.468, 23.652], [8.597, 3.285, 11.442], [4.282, 10.239, 17.908], [7.559, 5.564, 16.32], [2.707, 7.154, 22.128], [9.702, 3.272, 23.594], [9.718, 2.101, 19.912], [1.025, 2.38, 17.943], [4.361, 3.502, 19.454], [0.982, 8.895, 19.576], [9.708, 8.524, 23.605], [7.865, 8.993, 19.481], [7.941, 7.684, 17.921], [10.042, 6.848, 16.404], [7.956, 6.039, 21.836], [9.704, 1.902, 22.123], [7.273, 8.619, 14.439], [9.707, 7.155, 22.129], [2.707, 5.712, 23.649], [2.713, 9.988, 19.911], [1.009, 10.328, 18.053], [9.801, 7.396, 19.868], [2.69, 2.191, 20.002], [2.706, 3.272, 23.587], [0.95, 3.312, 21.637], [9.706, 0.467, 23.656], [2.705, 1.901, 22.118], [7.955, 3.312, 21.634], [9.71, 9.947, 19.73], [9.705, 5.712, 23.649], [0.957, 6.037, 21.835], [1.362, 7.795, 17.886], [0.956, 8.562, 21.647], [9.783, 0.892, 18.179], [0.955, 9.819, 23.23], [6.206, 7.154, 22.128], [6.204, 3.27, 23.588], [2.71, 0.894, 18.41], [9.339, 3.71, 15.031], [2.703, 4.71, 19.724], [4.456, 6.037, 21.83], [2.705, 8.524, 23.601], [2.415, 0.362, 14.775], [6.429, 3.496, 14.205], [6.043, 0.958, 17.881], [1.282, 6.461, 9.725], [4.328, 7.55, 18.063], [0.55, 3.028, 15.897], [0.843, 5.174, 18.05], [8.438, 7.25, 15.346], [4.616, 9.307, 14.688], [5.584, 5.052, 12.897], [3.864, 5.527, 13.948], [6.232, 2.513, 19.749], [7.531, 7.984, 12.331], [0.751, 9.735, 11.478], [8.022, 10.486, 17.95], [0.046, 0.933, 15.778], [9.708, 4.674, 19.838], [8.384, 1.255, 11.471], [0.854, 8.89, 15.426]]}, "structure_after_r2SCAN": {"cell_angstrom": [10.5, 10.5, 29.0], "elements": "Si O O O O O Si Si Si O O Si O O O O Si O Si O O Si Si O O O Si O O Si O O Si Si O Si O Si O O Si Si Si O O O O O Si O O O O O O O O O Si O O O Si O Si O Si O O O Si O Hf Hf Hf O O O O O O O O O O O O Hf Hf Hf O O Hf Hf Hf O Hf Hf O Hf Hf O O O O O Hf O O O Hf Hf O Hf O O O Hf O Hf O O O O O O O O Hf O O O O O O Hf Hf Hf O Hf O O O O O O Yb Yb O Yb O Mg O Yb O O Yb Mg O O O Yb O", "tags": "1110001011101001010110000001010001111000110010010101001010110110100101012222112221122111111211222121212111221111211122122111122222122121222111221111111111111111111", "positions_angstrom": [[0.158, 6.824, 12.627], [0.465, 7.719, 11.283], [4.886, 9.806, 10.163], [1.648, 9.165, 5.722], [3.771, 7.743, 5.344], [7.476, 1.032, 5.985], [0.874, 10.407, 14.556], [8.667, 5.42, 8.398], [2.574, 5.666, 14.274], [7.716, 5.853, 11.895], [6.522, 1.405, 10.31], [5.131, 8.196, 6.131], [9.395, 7.465, 13.384], [7.151, 5.95, 8.278], [3.136, 3.356, 7.288], [2.084, 4.195, 14.598], [9.757, 3.975, 6.376], [10.336, 5.316, 12.083], [4.71, 3.02, 7.26], [5.484, 3.771, 11.229], [1.784, 4.483, 9.335], [0.182, 9.459, 6.338], [2.316, 7.725, 6.04], [6.136, 0.165, 8.007], [9.752, 8.157, 6.001], [8.655, 4.036, 7.564], [6.038, 0.501, 6.448], [6.796, 1.819, 15.646], [9.465, 2.635, 5.571], [8.922, 4.866, 11.404], [4.958, 1.707, 6.322], [1.26, 6.576, 5.621], [10.224, 6.617, 6.186], [3.569, 0.035, 10.809], [2.498, 6.559, 15.73], [5.221, 2.492, 10.364], [5.797, 7.48, 12.851], [5.891, 5.716, 7.29], [1.317, 1.88, 8.589], [0.708, 3.971, 7.093], [6.296, 10.378, 9.629], [6.312, 1.903, 14.072], [0.189, 0.71, 8.748], [9.818, 6.382, 7.757], [3.436, 10.131, 12.399], [0.458, 9.828, 7.914], [9.933, 0.17, 5.622], [3.936, 1.63, 10.829], [9.016, 1.282, 6.339], [0.306, 10.439, 13.069], [6.062, 6.858, 6.115], [10.16, 0.45, 10.256], [9.345, 1.273, 7.959], [4.539, 5.926, 8.181], [3.196, 7.236, 9.932], [2.402, 7.455, 7.651], [2.224, 10.13, 10.112], [9.585, 5.311, 5.448], [3.847, 0.088, 13.886], [1.479, 6.632, 13.52], [4.741, 8.423, 7.702], [5.964, 7.187, 15.555], [1.17, 7.55, 15.965], [5.104, 2.772, 8.804], [5.837, 8.223, 14.327], [5.697, 9.625, 5.625], [1.774, 3.389, 8.158], [9.254, 5.401, 9.872], [5.662, 4.224, 6.69], [7.291, 1.136, 13.083], [3.788, 7.325, 8.458], [7.486, 9.58, 10.419], [4.678, 4.623, 22.773], [8.178, 9.875, 22.791], [6.428, 1.958, 21.676], [8.178, 0.843, 21.399], [2.874, 7.438, 19.597], [6.416, 7.516, 19.455], [6.43, 8.581, 23.16], [4.679, 3.37, 21.188], [8.182, 8.625, 21.206], [4.766, 1.425, 13.937], [8.788, 2.805, 17.256], [6.426, 5.77, 23.206], [6.425, 0.524, 23.212], [4.4, 2.325, 17.514], [7.706, 5.243, 18.488], [3.015, 6.247, 17.95], [4.692, 8.923, 19.106], [6.362, 6.534, 17.44], [6.379, 10.069, 19.284], [4.678, 0.842, 21.391], [9.598, 6.148, 17.974], [1.162, 3.707, 19.08], [4.678, 9.877, 22.788], [1.178, 0.844, 21.392], [1.178, 4.624, 22.778], [8.321, 3.488, 19.132], [4.68, 8.622, 21.204], [7.926, 3.676, 15.542], [8.177, 4.622, 22.776], [4.924, 5.087, 17.817], [2.928, 0.527, 23.209], [8.686, 3.309, 11.394], [4.501, 10.268, 17.512], [7.841, 5.561, 16.056], [2.93, 7.213, 21.685], [9.925, 3.331, 23.151], [9.954, 2.149, 19.494], [1.266, 2.415, 17.499], [4.564, 3.526, 19.036], [1.196, 8.952, 19.16], [9.931, 8.583, 23.162], [8.101, 9.028, 19.052], [8.147, 7.732, 17.473], [10.221, 6.849, 16.064], [8.179, 6.098, 21.393], [9.927, 1.961, 21.68], [7.363, 8.82, 14.203], [9.93, 7.214, 21.686], [2.93, 5.771, 23.206], [2.934, 10.028, 19.484], [1.234, 10.366, 17.659], [9.975, 7.445, 19.447], [2.9, 2.224, 19.575], [2.929, 3.331, 23.144], [1.174, 3.371, 21.194], [9.929, 0.526, 23.213], [2.928, 1.96, 21.674], [8.178, 3.371, 21.191], [9.928, 9.983, 19.298], [9.928, 5.771, 23.206], [1.18, 6.096, 21.392], [1.57, 7.815, 17.53], [1.178, 8.621, 21.204], [9.988, 0.919, 17.748], [1.178, 9.878, 22.787], [6.429, 7.213, 21.684], [6.427, 3.329, 23.145], [2.925, 0.922, 17.983], [9.523, 3.642, 14.591], [2.918, 4.727, 19.302], [4.68, 6.096, 21.387], [2.928, 8.583, 23.158], [2.454, 0.496, 14.685], [6.505, 3.573, 13.984], [6.25, 0.993, 17.572], [1.283, 6.446, 9.659], [4.546, 7.568, 17.658], [0.748, 2.98, 15.44], [1.051, 5.216, 17.679], [8.483, 7.433, 15.234], [4.663, 9.344, 14.548], [5.743, 5.18, 12.696], [3.991, 5.677, 13.625], [6.451, 2.542, 19.331], [7.69, 8.091, 12.156], [0.832, 9.731, 11.345], [8.222, 10.531, 17.571], [0.027, 0.882, 15.572], [9.923, 4.696, 19.425], [8.461, 1.288, 11.387], [1.033, 8.894, 15.131]]}, "run_times": ["melt and quench of 2 cells with the learned potential PET-MAD, 64 runs (163 atoms): 2,110 to 5,695 s each on 4 vCPUs (AMD EPYC, Intel Xeon).", "r²SCAN relaxation in VASP, 128 runs (163 atoms): 940 to 15,876 s each on 16 vCPUs (AMD EPYC, Intel Xeon).", "HSE06 single point in VASP, 4 runs (163 atoms): 1,570 to 2,206 s each on 16 vCPUs (AMD EPYC)."]}